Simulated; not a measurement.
{"formula": "NiPd7", "space_group": "Fm-3m", "property": "plasma frequency and Fermi velocity", "method": {"name": "r²SCAN", "program": "The DFT code and BoltzTraP2 26.3.1", "known_error": "In our tests on 28 metals, its plasma frequencies missed the measured ones by 13% in the median and were mostly too high, most of all in the magnets Fe and FeSn, at 1.7 and 2.6 times the measured."}, "notes": ["BoltzTraP2 interpolated the bands from 10425 irreducible k-points. The sums over the Fermi surface are at 300 K, without spin–orbit coupling. The plasma frequency is Drude's, unscreened. All electrons are taken to have one mean free path λ, which isn't calculated. Correlations that make electrons heavier are left out.", "These are the figures of the magnetic order that is given, and can change much with that order.", "The remaining notes are on the crystal's structure and ground state.", "r²SCAN can give a metal moments that are too large, or that the real one lacks, and can choose the wrong order."], "structure": {"cell": {"a": 7.757}, "sites": [["Ni", "4a", 0, 0, 0], ["Pd", "4b", 0.5, 0.5, 0.5], ["Pd", "24d", 0, 0.25, 0.25]], "relaxed_in": "r²SCAN", "starting_structure": "a calculated one from the Alexandria database"}, "values": {"plasma_frequency_eV": 5.92, "rms_fermi_velocity_1e5_m_per_s": 4.07, "resistivity_times_mean_free_path_1e-16_ohm_m2": 7.45, "spin_polarisation_of_current_percent": 16}, "ground_state": {"method": "r²SCAN", "program": "dft", "energy_above_hull_meV_per_atom": 16, "magnetic_order": "ferromagnetic"}, "notes_on_the_results": {"notes": ["The mean plasma frequency is 4.50 eV for the majority spin and 3.85 eV for the minority spin, which add in squares. In these sums the two spins have 0.22 and 0.96 states per eV and atom, with root-mean-square velocities of 7.21 and 2.93 × 10⁵ m/s. With one relaxation time, the current's spin polarisation is 16%, in favour of the majority spin."]}, "run_times": {"this_property": ["r²SCAN single point with band energies, 43 runs (8 atoms, 9×9×9 k-mesh, spin-polarised): from 2.7 min (bands at 453 k-points) to 11 min (bands at 449 k-points) on 4 vCPUs (Intel Xeon), summing to 3.3 h.", "BoltzTraP2, band interpolation and Boltzmann transport, 4 runs (8 atoms, 34 bands): from 57 s (85 irreducible k-points) to 91 s (1,313 irreducible k-points) on 4 vCPUs, summing to 5.1 min.", "BoltzTraP2, band interpolation and Boltzmann transport, 2 runs (8 atoms, 34 bands): 2.0 min (3,588 irreducible k-points) and 9.4 min (10,425 irreducible k-points) on 32 vCPUs (AMD EPYC).", "Together these used 19 vCPU-hours."]}}